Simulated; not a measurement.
{"formula": "Li8TaO6", "space_group": "P-1", "property": "quasiparticle band gap", "method": {"name": "G₀W₀ from r²SCAN, without phonons or spin–orbit coupling", "program": "VASP 6.6.1", "known_error": "We have no test on such magnets, and in our tests on 16 magnetic insulators of 3d metals, G₀W₀ from r²SCAN missed the measured gap, mostly an optical one, by 0.35 eV on average and by 1.1 at worst, and was usually too narrow."}, "notes": ["Whether the gap is direct is judged in the zone of the magnetic cell, which is twice as large as the crystal's primitive cell and folds its bands.", "Spin–orbit coupling on Ta could move the gap by tenths of an eV or more, either way.", "VASP gives the quasiparticle levels, in the ground state's magnetic order, and our own scripts extrapolate them in k-points and basis and interpolate them between k-points.", "The remaining notes are on the crystal's structure and ground state.", "The magnetic orders were compared without spin–orbit coupling, which is strong on Ta, and can change which is lowest.", "r²SCAN can choose the wrong magnetic order, or give one to a crystal that really has none."], "structure": {"cell": {"a": 5.33, "b": 5.446, "c": 5.932, "alpha": 91.01, "beta": 116.07, "gamma": 118.96}, "sites": [["Li", "2i", 0.1293, 0.2355, 0.636], ["Li", "2i", 0.2625, 0.4973, 0.3674], ["Li", "2i", 0.3009, 0.6301, 0.9745], ["Li", "2i", 0.4126, 0.8986, 0.6481], ["Ta", "1a", 0, 0, 0], ["O", "2i", 0.1291, 0.9052, 0.7542], ["O", "2i", 0.1541, 0.7629, 0.2442], ["O", "2i", 0.4783, 0.3917, 0.2388]], "relaxed_in": "r²SCAN", "starting_structure": "a calculated one from the Open Quantum Materials Database"}, "values": {"band_gap_eV": 2.43, "gap_type": "indirect, but nearly direct", "least_direct_gap_eV": 2.53, "numerical_error_eV": 0.18, "band_gap_with_spin_orbit_eV": null, "band_gap_in_r²SCAN_eV": 0.69, "quasiparticle_weight_at_valence_top": 0.76, "quasiparticle_weight_at_conduction_bottom": 0.78}, "ground_state": {"method": "r²SCAN", "program": "our DFT code", "energy_above_hull_meV_per_atom": 91, "band_gap_eV": 0.69, "band_gap_with_spin_orbit_eV": 0.67, "magnetic_order": "antiferromagnetic"}, "notes_on_the_results": {"notes": ["By their charge within the atoms' spheres, the states at the top are 59% Ta d and 19% O p, and those at the bottom 58% Ta d and 11% O p. In these runs r²SCAN's own gap is 0.69 eV. The electrons' permittivity ε∞, in the RPA on r²SCAN's orbitals, is 3.3 on the finest mesh. The quasiparticles' weights Z are 0.76 at the top and 0.78 at the bottom.", "Convergence: meshes of 4 and 8 k-points, with the screening and the empty bands cut off at 100 eV, put the two edge states 2.32 eV apart. Extrapolating the mesh changes that by +0.01 eV, and extrapolating the basis by +0.10 eV. These steps are numerical, and only their sum is G₀W₀'s gap. The basis's effect was found on a coarse mesh, in the chemical cell with parallel spins, with cutoffs of up to 400 eV, and carried to these states by a fit on their orbitals. The gap's numerical error is about ±0.18 eV, mostly from the basis.", "With spin–orbit coupling and the spins along c, the gap is 2.41 eV. The shifts are those of like states in self-consistent r²SCAN+U, at the edges' k-points and others near them in energy. That run has a U of 4 eV, starts from the collinear filling of the d orbitals, and tries no other. These values with the coupling are unsure, since on Ta the coupling may be strong enough to reorder a shell or to bring another level to the gap, which such shifts would miss.", "The remaining notes are on the crystal's structure and ground state.", "The crystal's relaxation began in space group R-3 with 15 atoms in the primitive cell, and didn't keep that symmetry."]}, "run_times": {"this_property": ["Our DFT code, r²SCAN single point with band energies (30 atoms, 200 k-points, bands at 1 k-point, spin-polarised): 18 s on 16 vCPUs (AMD EPYC)."]}}